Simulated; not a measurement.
{"film": "amorphous In–Ga–Zn oxide (In:Ga:Zn = 1:4:1)", "defect": "one added H", "method": "Plane-wave PAW DFT in VASP 6.6.1, with the potentials In_d, Ga_d_GW, Zn, O and H, at 450 eV, in a periodic amorphous cell of about 72 metal atoms, made self-consistent at the one k-point (¼, ¼, ¼). Each run begins with a rough one in PBEsol, which in a charged cell gives a BRMIX warning, as it starts from neutral atoms. Every run is a single point at a structure that r²SCAN relaxed in our DFT code, in a cell that a learned potential had quenched. A defect's structure is a minimum from a search about one site. It needn't be the lowest there, nor its charge the stable one. The cell has one defect for about 100 O, and a uniform background cancels any charge. Its O are matched to the perfect film's by the least movement, which also names any vacant site, and a distance from the defect is from the nearest of that site and its H. r²SCAN and LAK are meta-GGAs, and HSE06 is a screened hybrid. A shift is a core electron's binding energy, as XPS sees it, less its element's mean in the perfect cell. An initial-state shift has no hole, and is that of the depth of r²SCAN's 1s level, for the metals too. A shift with the hole comes from the cost in total energy of taking an electron from one atom's O 1s, In 3d, Ga 2p or Zn 2p shell and out of the cell, while the valence electrons relax, without spin, and the atoms and the other core electrons are held. That cost less the 1s level's depth is set against its mean over eight O, or two atoms of that metal, drawn at random from the perfect cell, and the difference is added to the initial-state shift. A defect's cell is aligned with the perfect one on the levels of the half of the atoms that lie furthest from the defect. The atoms described are any hydroxyl's O, the nearest metal to any H on metal and, where electrons are trapped, the nearby metal or pair of metals whose spheres gain most s electrons in r²SCAN. Beside an H, those must also match the metals that hold the electrons in our DFT code. If that leaves no O or no metal, the most changed one is added, which is that within 4 Å whose 1s level the defect moves most, up or down. In, Ga and Zn count as bonded to O within 2.65, 2.35 and 2.5 Å, and to H within 2.45, 2.2 and 2.25, and H to O within 1.3.", "film's_making": "The film is modelled by 8 cubic, periodic and stoichiometric cells of 174 atoms, with no surface and no hydrogen of their own. A learned potential cooled each from a melt, at 10 K/ps from 1,900 to 700 K, at no pressure. r²SCAN relaxed the cells to zero pressure, though a cube keeps a shear stress of about 1 GPa, and aged them: it put a vacancy (neutral, and +2) or a proton at each O, or a hydride beside each metal atom, relaxed, undid that and relaxed again, and kept any form that was over 0.04 eV lower with no O–O or metal–metal bond. A wider search can still find lower ones. A sputtered or ALD film isn't made so, and its structure may differ.", "known_errors": "An initial-state shift can have the wrong sign beside a defect: in our first 450 or so defects, r²SCAN's hole added 0.4 to 1.0 eV at a hydroxyl, and took 0.3 to 1.0 eV from a metal with trapped electrons, 0.2 ± 0.1 from a hydride's metal and 0.1 ± 0.2 from an O beside a vacancy. Beside a charged defect that was alone, with no free carriers, the shifts would be roughly 0.2 eV higher for each positive charge and lower for each negative one, which can be 100% of them, and that isn't added. The few drawn atoms leave the zero of the shifts with a hole unsure by about 0.04 eV, or 8% of a shift of 0.5 eV. In five defects' cells, a cutoff of 600 eV or four k-points moved r²SCAN's shifts by at most 0.01 eV, or 2% of their mean size. Between gases, such shifts were within about 5% of those of PySCF with all electrons, though each metal had only two or three gases. No larger cell was tried, and no second code has repeated a film.", "lab_check": "Against hydroxyls' measured O 1s shifts in eight crystalline hydroxides and oxyhydroxides, r²SCAN's were 14% (0.16 eV) off on average, mostly too small, which passes our bar of 25%. LAK's and HSE06's were 12% off. In amorphous InGaZnO₄, ZnGa₂O₄ and ZnAl₂O₄, seven separations of O 1s from a metal's line, less the same in that metal's own oxide, were 92% (0.23 eV) off in r²SCAN, which misses that bar, though the sources themselves scatter by 0.1 to 0.3 eV. The shifts of metal–metal bonds in GaSe and InSe had the right sign and were 33% too small, but are too few for a test. No shift at a vacancy or a hydride was checked.", "series": "XPS shifts: added H atoms in amorphous In–Ga–Zn oxide (In:Ga:Zn = 1:4:1)", "cell": {"name": "cell 1, site 95", "atoms_with_no_defect": "In12 Ga48 Zn12 O102", "side_Å": 12.91, "film's_density_g/cm³": 5.53}, "charge": "−1", "hydrogen_is": "H on metal", "atoms_within_4_Å_of_the_defect_or_described_below,_by_their_numbers_in_this_cell,_xyz_in_Å": "H 174: 0.00 0.00 0.00; Ga 18: -0.30 -1.52 -0.41; Ga 27: -0.87 1.22 0.73; O 150: -0.21 2.12 -0.78; O 88: 1.25 -1.67 0.97; O 120: -0.61 0.31 2.44; O 95: -1.60 -1.03 -1.79; O 107: 1.92 1.31 1.29; O 167: -2.60 0.52 0.35; O 153: 0.76 -1.82 -1.88; O 123: -1.23 -2.32 1.08; Ga 12: 0.00 -1.48 2.44; Ga 29: 0.43 1.88 -2.47; Ga 44: -2.87 0.25 -1.50; In 8: 3.21 -0.31 0.64; O 102: -1.25 2.92 1.50; Ga 56: 1.41 1.07 3.07; O 151: 0.29 0.45 -3.59; Ga 50: -0.64 -1.40 -3.40; O 135: 3.48 0.30 -1.34; O 169: 1.54 -0.75 3.47; Ga 34: 2.36 3.01 0.70; O 112: -2.71 1.96 -2.12", "about_this_form": ["This form came from a search for H on metal, which usually isn't the lowest at this charge: in r²SCAN a hydroxyl beside a metal–metal bond is often lower."], "atoms": [{"line": "O 1s of atom 150", "is": "the most changed O within 4 Å", "neighbours_(and_how_many_O_each_metal_has)": "Ga at 1.82 Å (4 O), Ga at 1.88 Å (4 O), Zn at 1.99 Å (4 O); H at 2.27 Å", "from_the_defect_Å": 2.27, "in_the_perfect_film": "Ga at 1.84 Å (4 O), Ga at 1.88 Å (4 O), Ga at 2.04 Å (5 O)", "moved_from_there_Å": 1.47, "initial-state_shift_in_r²SCAN_eV": -0.61, "of_which_the_change_from_the_perfect_film_eV": -1.12, "shift_with_the_hole_eV": {"r²SCAN": -0.65, "LAK": -0.67, "HSE06": -0.68}}, {"line": "Ga 2p of atom 18", "is": "the nearest metal to an H on metal", "neighbours": "O at 1.84, 1.93, 1.96 and 2.08 Å; H at 1.60 Å; nearest metal Ga at 2.86 Å", "from_the_defect_Å": 1.6, "in_the_perfect_film": "O at 1.84, 1.94, 1.96, 1.98 and 2.04 Å; nearest metal Ga at 2.88 Å", "moved_from_there_Å": 0.23, "initial-state_shift_in_r²SCAN_eV": 0.02, "of_which_the_change_from_the_perfect_film_eV": -0.09, "shift_with_the_hole_eV": {"r²SCAN": -0.19, "LAK": -0.17, "HSE06": -0.2}}], "other_atoms_within_4_Å": {"columns": "the atom (and its neighbours), its distance from the defect in Å, its initial-state shift in r²SCAN, and the change in that from the perfect film, in eV", "rows": ["Ga 27 (4 O and 1 H, was 4 O) 1.66 -0.01 -0.53", "O 88 (InGa3) 2.30 -0.02 -0.13", "O 120 (Ga4) 2.53 0.28 -0.26", "O 95 (Ga3) 2.61 -0.23 -0.05", "O 107 (InGa2) 2.66 0.53 -0.02", "O 167 (Ga3) 2.68 0.03 -0.20", "O 153 (Ga3) 2.73 -0.47 -0.05", "O 123 (InGa3, was InGa2) 2.84 0.14 0.23", "Ga 12 (5 O) 2.85 0.19 -0.02", "Ga 29 (4 O) 3.14 -0.37 -0.74", "Ga 44 (4 O) 3.24 -0.56 -0.28", "In 8 (5 O) 3.28 0.34 0.01", "O 102 (Ga2Zn) 3.52 -0.28 -1.03", "Ga 56 (5 O) 3.55 -0.16 0.08", "O 151 (Ga3) 3.63 0.00 -0.22", "Ga 50 (6 O) 3.73 -0.33 0.01", "O 135 (InGaZn) 3.74 -0.21 -0.05", "O 169 (Ga3) 3.87 -0.22 0.00", "Ga 34 (4 O) 3.89 0.23 0.03", "O 112 (InGaZn, was InGaZn2) 3.96 -0.62 -0.48"]}, "initial-state_shifts_in_r²SCAN_of_the_cell's_102_O": {"mean_change_from_the_perfect_film_of_the_13_within_4_Å_eV": -0.26, "greatest_eV": {"here": 1.22, "at_the_same_sites_in_the_perfect_film": 1.32}, "number_over_+0.8_eV": {"here": 2, "at_the_same_sites_in_the_perfect_film": 2}}, "rough_addition_to_the_shifts_beside_the_defect_if_it_were_alone,_with_no_background_or_free_carriers,_as_a_point_charge_in_the_film's_calculated_static_permittivity_eV": -0.22, "mean_seconds_for_one_hole_on_16_vCPUs,_with_the_last_two_starting_from_r²SCAN's_orbitals": {"the start in PBEsol": 295, "r²SCAN": 424, "LAK": 375, "HSE06": 2896}, "run_times": ["r²SCAN ground state, with core levels and field gradients, in VASP, 2 runs (174 to 175 atoms): 453 to 782 s each on 16 vCPUs (AMD EPYC, Intel Xeon).", "single points with a core hole in r²SCAN, then LAK, then HSE06, in VASP, 2 runs (175 atoms): 3,490 to 4,492 s each on 16 vCPUs (Intel Xeon).", "LAK ground state, with core levels and field gradients, in VASP (175 atoms): 1,072 s on 16 vCPUs (AMD EPYC).", "HSE06 ground state, with core levels and field gradients, in VASP (175 atoms): 3,481 s on 16 vCPUs (Intel Xeon)."]}